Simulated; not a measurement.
{"formula": "Ca3Pt2As3", "space_group": "Cmcm", "property": "optical response and colour of a metal", "method": {"name": "r²SCAN", "program": "dft", "known_error": "In our tests on 21 metals, its reflectance near 633 nm missed the measured one by 4 percentage points in the median, but by 19 to 28 in copper, TiN and AuAl₂, and in an earlier test by 38 in VN."}, "notes": ["The spectrum is that of independent particles, without local fields or spin–orbit coupling. The free electrons' damping isn't calculated, but taken as 0.1 eV. The transitions between bands are smeared by 0.1 eV, and their lifetimes, which would smooth peaks and dips, are left out.", "A reflectance is a flat surface's at normal incidence, and the colour is that of its mirror reflection in daylight. They and ε are means over polarisations. The film is free-standing and has that mean ε, and the sunlight is AM1.5G. The sphere is far smaller than the wavelength, and a value for a range is a mean over photon energy.", "The lowest plasmon is taken as the first energy at which ε₁ rises through zero with an ε₂ under 2, or under 5 if that zero is sharp. The strongest peak of energy loss can lie far higher. Over 8 eV ε₁ often grazes zero, so the plasmon can be many eV wide, and another zero could have counted. Its energy hasn't been tested against measurement."], "structure": {"cell": {"a": 4.291, "b": 10.787, "c": 15.134}, "sites": [["Ca", "4c", 0, 0.0832, 0.25], ["Ca", "8f", 0, 0.3656, 0.098], ["Pt", "8f", 0, 0.3512, 0.6175], ["As", "4c", 0, 0.7929, 0.25], ["As", "8f", 0, 0.0925, 0.0492]], "relaxed_in": "r²SCAN", "starting_structure": "a calculated one from the Alexandria database"}, "values": {"unscreened_plasma_energy_of_free_electrons_eV": 2.46, "least_unscreened_plasma_energy_over_polarisations_eV": 1.11, "polarisation_of_plasmon_and_onset": "along a", "lowest_plasmon_eV": 14.68, "interband_onset_eV": null, "reflectance_percent": {"450 nm": 41, "550 nm": 42, "633 nm": 42, "650 nm": 42}, "permittivity_at_633_nm": {"ε1": 7.7, "ε2": 14}, "interband_ε2": {"0.5 eV": 15, "0.75 eV": 15, "1 eV": 9.9, "1.25 eV": 9.3, "1.5 eV": 13, "2 eV": 14, "3 eV": 11, "5 eV": 6.4}, "colour_CIELAB": {"L*": 71, "a*": -1, "b*": 1, "C*": 2}, "sunlight_absorbed_by_an_opaque_piece_percent": 58, "daylight_through_a_10_nm_film_percent": 32, "width_of_hyperbolic_range_eV": 0.16, "absorption_of_a_small_sphere_in_water_um2_per_um3": {"400 to 700 nm": 15, "700 to 1350 nm": 6.2}, "mean_interband_ε2_from_800_to_2500_nm": 12}, "ground_state": {"method": "r²SCAN", "program": "dft", "energy_above_hull_meV_per_atom": 35, "magnetic_order": "none"}, "notes_on_the_results": {"notes": ["The free electrons' plasma energy is 2.46 eV (3.7 along a, 1.9 along b and 1.1 along c). The plasmon is given for light polarised along a, where the crystal conducts best. That polarisation's ε₁ first rises through zero at 1.20 eV, but with an ε₂ of 7.8 that is too damped to count as a plasmon. The lowest zero that is sharp, or has little loss, is the plasmon at 14.68 eV.", "Up to 8 eV, the mean ε₂ of the transitions between bands has local peaks of 18 at 0.6 eV and 14 at 1.9 eV. For light polarised along a, the ε₂ of the transitions between bands is already over 1 at 0.3 eV, the lowest energy that is looked at, so no onset is given. A clear window, in which it stays under 1 just above the plasmon, is looked for only where the plasmon lies under 5 eV.", "At 633 nm, by axis, ε is 5.9 + 9.3i along a, 10 + 14i along b and 7.1 + 18i along c. Depending on the polarisation, it reflects 35% along a, 42% along b and 48% along c, a contrast of 13 points.", "The absorption of a small sphere of it in water has no strong, clear peak between 0.5 and 5 eV, but rises to 55 μm² per μm³ by 5 eV. The sphere's plasmon needs ε₁ near −3.5 and a small ε₂.", "From 0.3 eV, the lowest energy that is looked at, to 0.46 eV the crystal is hyperbolic: ε₁ is negative for one polarisation and positive for another, and in both larger in size than ε₂. The loss matters least at 0.31 eV, where ε is −98 + 69i along a, −16 + 12i along b and 20 + 13i along c. Its upper end is set by the negative ε₁, and just beyond it ε is −37 + 38i along a."]}, "run_times": {"this_property": ["r²SCAN single point with independent-particle optics (16 atoms, 160 k-points, 40-point k-mesh for the optics, 261 bands, k·p interpolation between the k-points): 4.0 min on 4 vCPUs (AMD EPYC)."]}}